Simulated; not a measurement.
{"formula": "V4ZnSnC2", "space_group": "P-6m2", "property": "Mössbauer parameters", "of": {"nucleus": "119Sn"}, "method": {"name": "r²SCAN", "program": "dft", "known_error": "In our tests its isomer shifts missed 27 measured ones by 0.12 mm/s on average, and its splittings were typically a quarter off, and too large for tin(II)."}, "notes": ["The parameters are for atoms at rest. Velocities are for the γ ray of 23.87 keV. The splitting has the sign of eQVzz, for the excited level's tabulated quadrupole moment Q of −132 mb (Stone, IAEA, INDC(NDS)-0833, 2021).", "The hyperfine field rests on the calculated magnetic order, leaves out its orbital and dipolar parts, and isn't given as a value. At Sb in Pd₂MnSb it was 15% too large (Phys. Rev. C 13, OSTI 7362589).", "The isomer shift is against CaSnO₃ or SnO₂, from the density at the nucleus by a straight line that is fitted to the measured shifts of 27 sites. How well it ranks similar crystals hasn't been tested.", "Spin–orbit coupling is left out, which can move the gradients at and beside Sn. In our tests it moved some heavy elements' by next to nothing, and Bi's in Bi₂Se₃ by over half.", "The gradients are those of the magnetic state, whose order, uneven filling of the orbitals or slight distortion can give a site a gradient or an asymmetry that the structure's symmetry forbids.", "The remaining notes are on the crystal's structure and ground state.", "r²SCAN puts grey tin, the reference for Sn, about 0.1 eV per atom too far below white tin, the metal (against the real difference in Mehl et al., arXiv:2010.07168). So a metal's formation energy can be about 0.1 eV too high for each Sn atom, as our fit to measured intermetallics also finds, with a wide scatter. That changes its energy above the hull only where elemental Sn is a competing phase."], "caution": "The crystal's structure or ground state is in some doubt; see the notes after the results.", "structure": {"cell": {"a": 2.998, "c": 13.032}, "sites": [["V", "2g", 0, 0, 0.3255], ["V", "2h", "1/3", "2/3", 0.1633], ["Zn", "1a", 0, 0, 0], ["Sn", "1d", "1/3", "2/3", 0.5], ["C", "2i", "2/3", "1/3", 0.2425]], "relaxed_in": "r²SCAN", "starting_structure": "a calculated one from the Open Quantum Materials Database"}, "values": {"sites": {"Sn": {"isomer_shift_mm_per_s": 1.92, "quadrupole_splitting_mm_per_s": 2.19, "Vzz_1e21_V_per_m2": -26.4, "asymmetry": 0.04, "Vzz_axis": "along c", "contact_hyperfine_field_T": null}}}, "ground_state": {"method": "r²SCAN", "program": "dft", "energy_above_hull_meV_per_atom": 51, "magnetic_order": "antiferromagnetic"}, "notes_on_the_results": {"notes": ["At Sn the calculation gives a contact hyperfine field of size 9.1 T.", "By Löwdin's projections, Sn's valence shell holds 1.39 s and 2.91 p electrons, of which the p orbital along the axis of Vzz holds 1.23 electrons, and the two across it 0.84 each on average. These counts move charge from anions to cations, so they compare only between sites with like neighbours, and to about 0.03 electron. In our tests such counts followed large changes of a gradient, but not always those of about 10%. In a few test crystals an s electron was worth about +3.6 mm/s of shift, and a p electron −0.4.", "The remaining notes are on the crystal's structure and ground state.", "DFT often gives a metal weak moments that the real one lacks, so this one's may not be real."]}, "run_times": {"this_property": ["r²SCAN single point with electric field gradients, 2 runs (16 atoms, spin-polarised): 60 s (480 k-points) and 2.6 min (1,152 k-points) on 16 vCPUs (AMD EPYC).", "r²SCAN single point (16 atoms, 648 k-points, spin-polarised): 1.7 min on 16 vCPUs (AMD EPYC).", "Together these used 85 vCPU-minutes."]}}